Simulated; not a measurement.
{"title": "Cl₂ breaking the Ge–Ge back bond of (*Ge)₂GeBr₂, on Ge(100)-(2×1), with one Br on each dimer atom (after 1 Br₂)", "sort": "cleavage of a back bond", "process": "chemical etching, by neutral molecules or atoms in a vacuum, with no ions, light or solvent", "equation": "(*Ge)₂GeBr₂ + Cl₂(g) → (*Ge)GeBr₂Cl + *GeCl", "notation": "A star marks an atom that is bound to the rest of the solid, a dot a dangling bond, and (g) one molecule or atom in the gas.", "surface": "Ge(100)-(2×1), with one Br on each dimer atom. It was made from the H-ended face, with Br in place of each H. The surface had already been through (*Ge)₂(*GeBr)GeBr + Br₂(g) → (*Ge)₂GeBr₂ + *GeBr₂. Each earlier step gave the lowest such product that a search found, whatever its barrier. Br81 also leans on Ge52, at 2.7 Å, which the site's formula leaves out.", "molecules": ["Cl₂, chlorine"], "series": [{"series": "A molecule breaks one of a surface atom's bonds (the proton's relay: none; the surface: Ge(100)-(2×1), with one Br on each dimer atom; the site: 1; the bond: to *Ge (a back bond); the atom's end groups: Br₂; the atom's bonds to the solid: 2; the earlier steps: 1 × Br₂)", "what_changes": "the etchant", "here": "Cl₂"}, {"series": "A molecule breaks one of a surface atom's bonds (the etchant: Cl₂; the proton's relay: none; the atom's end groups: Br₂; the atom's bonds to the solid: 2; the earlier steps: 1 × Br₂; the kind of bond: one to the solid)", "what_changes": "the surface and its site", "here": "Ge(100)-(2×1), with one Br on each dimer atom; site 1; (*Ge)₂GeBr₂; bond to *Ge (a back bond)"}, {"series": "A molecule breaks one of a surface atom's bonds (the etchant: Cl₂; the proton's relay: none; the surface: Ge(100)-(2×1), with one Br on each dimer atom; the site: 1; the atom's end groups at first: Br; the kind of bond: one to the solid; the earlier steps' gas: Br₂)", "what_changes": "the number of earlier steps on that atom", "here": "1, (*Ge)₂GeBr₂, bond to *Ge (a back bond)"}], "method": {"slab": "The slab was cut from the bulk crystal, with 7 atomic layers and an H-capped back. The lowest 2 layers and their H are held. For this record DFT relaxed all but the 32 held atoms of the slab's 82 (Ge₅₆H₁₆Br₁₀), in a periodic cell of 11.31 by 11.31 Å at 90° (1.28 nm²) that is 27.5 Å high. The cell's sides and the held atoms' places were set beforehand, with our DFT code, another plane-wave PAW code.", "dft": "Plane-wave PAW DFT in VASP 6.6.1, with a cutoff of 500 eV, a 2×2 mesh of k-points shifted from Γ by 0.5 and 0.5 of a step, Gaussian smearing of 0.01 eV and a dipole correction. Each gas is one molecule in a box, at the same cutoff. The PAW datasets are VASP's Br_GW, Cl_h, Ge_GW, Ge_d and H_GW, whose projectors are applied in real space on slabs. Of an element's two, the one with the d shell as valence is for its atoms in the bonds that the search named, those that leave, those bound to N, O or F before the step, and a gas's. Structures were converged on r²SCAN+rVV10's own forces, to 0.03 eV/Å unless a doubt says otherwise, by our optimiser, in which a learned potential only chooses the next point. Each energy is then a single point from a fresh start, with its total moment held at a whole number. Where a closed shell on a slab had orbitals that polarise easily, or a narrow gap, a start with opposed moments was tried too, and a triplet if that won, if the gap was narrow or, in r²SCAN+rVV10, if one atom had filled and empty levels close together. A molecule with a small gap was tried at other total moments. Other methods began from r²SCAN+rVV10's moments, and on a slab kept an open shell's total. The lowest state is given, and that search can miss a lower one. The values in HSE06-D3(BJ), rev-vdW-DF2 and RPBE are such single points on r²SCAN+rVV10's structures, and not those methods' own minima or saddles. RPBE has no dispersion term, so can put a state that dispersion binds, as it does a large adsorbed molecule, far too high. Short launches in RPBE start each run, seed its spins, and print the charges of r²SCAN+rVV10's orbitals, which they then hold still. Their energies and forces, of which VASP can warn, aren't used. HSE06's exact exchange is on VASP's coarser grid (PRECFOCK = Fast), which by an estimate puts about 1% of such cases off by 0.02 to 0.05 eV, or over 10% of a small value.", "search": "Paths were searched with the potential PET-MAD (PET-MAD-S 1.6, learned from r²SCAN without spin), with D3(BJ) added. From 2 choices of reacting atoms it relaxed 112 poses with the bonds half made, tried to climb from 20 of them to saddles, and drove the bonds from 26 other starts, and found 1 path. One of the lowest paths was then tried in DFT. A path, or another reaction altogether, may exist. Beside those counts, a second search from 40 new starts, with another learned potential, offered DFT no further path. Paths that begin after some other reaction were refused. That was so for 7 of the first search's tries, so another reaction may come first. Products with no other broken bond were also sought from every side of the bond. In a further try DFT started again from 1 saddle of earlier searches, with the product at any like bond now counting. Of 1 start, 1 gave the step's new bonds with no other change, and none took the etchant to another atom or bond. That gave no whole path that could be used.", "zero_point_terms": "They are harmonic, from the vibrations of 10 atoms at and around the reacting bonds, with all the others held. DFT's are from central differences of 0.03 Å, which soften the turning of an X–H, so that a free H₂'s or HF's reads up to about 200i cm⁻¹. "}, "known_errors": ["Where 17 saddles from the same search were set against experiments, mostly for small molecules on silicon and metals, r²SCAN+rVV10's energy from the gas was off by 0.38 eV on average (70% of their mean size), and too low in 16. Against seven measured activation energies of eliminations from silanes, halodisilanes and germanes in the gas, r²SCAN+rVV10 with zero-point terms was off by 0.18 eV on average (8%), and missed our mark on the changes between like reactions (0.28 eV off, or about 100% of their mean size). On those molecules ωB97M-V (7%) and CCSD(T) (5%) met our marks. The highest step of one atom's removal didn't predict the measured activation energies of eight whole etches of Si and SiO₂, and missed our mark. Three of those, all by halogens or their atoms, had a stage for which no path to a stable product was found, and the other five were off by 0.8 eV on average (about 80%). These checks, and any counts of repeated searches, are from calculations in our DFT code, another code. The quickest 26 of 28 steps that were searched afresh in both codes had the same sort of outcome, though in one a search found only a part of the path. Their r²SCAN+rVV10 barriers and other energies differed by a mean 0.018 eV (under 2%), and by at most 0.05 eV but for two reaction energies (0.13 and 0.28 eV), whose searches probably found different products. The other 2 weren't compared.", "In a random 44 steps with a whole barrier, a harder search from another seed moved that by a mean 0.04 eV (3%), and lowered no highest saddle by over 0.05 eV, but in two it found only a barrier 0.3 or 0.5 eV (5 or 48%) higher. Of eight with a partial or stray path, it lowered one by 1.05 eV (75% of those barriers' mean). Of 11 with no barrier, it gave a saddle in one. ", "Energies are electronic ones, extrapolated to no smearing, with no zero-point, thermal or entropy terms and no spin–orbit coupling. They hold for this slab and coverage, and the slab's size wasn't varied for this case.", "A surface that earlier steps prepared may not be in its lowest form. "], "doubts": ["In this step both of the molecule's halves form new bonds. A step in which one atom is taken and the rest escapes as a radical wasn't searched, and may be easier.", "Some of these results are doubtful; see the notes after them."], "reacting_bonds": {"mechanism_searched": "The reacting Ge atom gains Cl, and the Ge atom from which it parts gains Cl.", "where_the_product's_search_began": "directly", "bonds_to_form": ["Ge49–Cl83", "Ge42–Cl84"], "bonds_to_break": ["Cl83–Cl84", "Ge49–Ge42"]}, "outcome": "No path for this step was found, so the barrier is unknown. The search ended thus: “The etchant had already reacted where the path began.” The product is the lowest that a separate search with the potential found, relaxed by DFT. That was the first search's, and a lower one was then found. But a freer search for the etchant's first reaction there, which has a record of its own, did find a path on which this bond parts.", "values": [{"quantity": "barrier", "definition": "No path was found.", "eV": null}, {"quantity": "adsorption energy", "definition": "The energy of the adsorbed complex less that of the reactants apart. It's negative where the gas binds, before it reacts. Only places near the reacting sites were searched.", "eV": {"r²SCAN+rVV10": -0.23, "HSE06-D3(BJ)": -0.24, "rev-vdW-DF2": -0.24, "RPBE": 0.16}, "agreement": "The slab's 3 methods with dispersion agree on the sign, and span 0.01 eV, or 4% of r²SCAN+rVV10's value. RPBE, without dispersion, has the opposite sign to r²SCAN+rVV10.", "zero_point_term_to_add_eV": {"r²SCAN+rVV10": 0.01}}, {"quantity": "reaction energy", "definition": "The energy of the surface after the step less that of the reactants apart. It's negative where the step releases energy.", "eV": {"r²SCAN+rVV10": -1.66, "HSE06-D3(BJ)": -1.56, "rev-vdW-DF2": -1.62, "RPBE": -0.47}, "agreement": "The slab's 3 methods with dispersion agree on the sign, and span 0.10 eV, or 6% of r²SCAN+rVV10's value. RPBE, without dispersion, has the same sign as r²SCAN+rVV10.", "zero_point_term_to_add_eV": {"r²SCAN+rVV10": 0.03}}, {"quantity": "reaction energy to the lowest product found", "definition": "The same equation's energy, to the lowest product of a separate search over sites and conformers, which a learned potential proposed and DFT relaxed. No path to that product was calculated. This case's series take this value. Its route or site: directly. In it Ge42 is bonded to Cl84, Ge34, Ge50 and Ge37; Ge49 is bonded to Cl83, Br81, Br73, Ge41 and Br82; Cl83 is bonded to Ge49; Cl84 is bonded to Ge42. The lowest product also has Ge49–Br82 formed, and Ge52–Br81 parted, which its energy includes.", "eV": {"r²SCAN+rVV10": -2.13, "HSE06-D3(BJ)": -2.02, "rev-vdW-DF2": -1.86, "RPBE": -0.76}, "agreement": "The slab's 3 methods with dispersion agree on the sign, and span 0.27 eV, or 13% of r²SCAN+rVV10's value. RPBE, without dispersion, has the same sign as r²SCAN+rVV10."}], "states": {"about": "All of these are r²SCAN+rVV10's, unless a key names another method. An atom's number is its place in the cell, and a bonded neighbour is any atom within about 1.3 times the sum of the covalent radii, which at a saddle can be a mere contact. Energies count from the surface before the step, with any arriving gas far away. A slab's gap and edges are those of the whole thin slab at its k-points, surface states and underside included, so they aren't the material's own. Those points omit Γ, so they can overstate even the slab's gap, and serve only to compare states. Where a molecule has no bound empty level, its LUMO is a state of its box. The dipole is the whole cell's, and is positive where its positive end is on top. Bader's charges are left out where their basins were doubtful, and on a slab with covalent bonds between like atoms, where their signs can mislead. Hirshfeld's are on another scale, and are usually several times smaller. ", "in_order": [{"state": "the surface before the step", "is": "a minimum", "lengths_Å": {"Ge49–Ge42": 2.41}, "bonded_neighbours_Å": {"Ge42": "Ge49 2.41, Ge37 2.43, Ge34 2.43, Ge50 2.43", "Ge49": "Br73 2.29, Br81 2.39, Ge42 2.41, Ge41 2.43"}, "hirshfeld_charges_e": {"Ge42": -0.02, "Ge49": 0.14}, "gap_eV": {"r²SCAN+rVV10": 1.06, "HSE06-D3(BJ)": 1.41}, "band_edges_from_the_vacuum_eV": {"r²SCAN+rVV10": {"highest_filled": -5.96, "lowest_empty": -4.9}, "HSE06-D3(BJ)": {"highest_filled": -6.2, "lowest_empty": -4.79}}, "dipole_e_Å": -0.89}, {"state": "the arriving gas", "is": "a molecule of Cl₂", "lengths_Å": {"Cl83–Cl84": 1.99}, "bonded_neighbours_Å": {"Cl83": "Cl84 1.99", "Cl84": "Cl83 1.99"}, "hirshfeld_charges_e": {"Cl83": 0.0, "Cl84": 0.0}, "homo_lumo_gap_eV": {"r²SCAN+rVV10": 3.5, "HSE06-D3(BJ)": 4.8}}, {"state": "the adsorbed complex", "is": "a minimum off the path, the lowest that was found with the gas whole, which may lie at another site", "energy_eV": -0.23, "lengths_Å": {"Cl83–Cl84": 2.01, "Cl84–Br80": 3.07, "Cl84–Br81": 3.61}, "bonded_neighbours_Å": {"Br80": "Ge56 2.33", "Br81": "Ge49 2.39, Ge52 2.70", "Cl83": "Cl84 2.01", "Cl84": "Cl83 2.01"}, "hirshfeld_charges_e": {"Br80": -0.06, "Br81": 0.02, "Cl83": -0.03, "Cl84": -0.02}, "gap_eV": {"r²SCAN+rVV10": 1.08, "HSE06-D3(BJ)": 1.42}, "dipole_e_Å": -0.98}, {"state": "the surface after the step", "is": "a minimum", "energy_eV": -1.66, "lengths_Å": {"Ge49–Cl83": 2.27, "Ge42–Cl84": 2.26, "Cl83–Cl84": 3.1, "Ge49–Ge42": 4.19}, "bonded_neighbours_Å": {"Ge42": "Cl84 2.26, Ge34 2.43, Ge50 2.45, Ge37 2.50", "Ge49": "Cl83 2.27, Br73 2.31, Br81 2.36, Ge41 2.62", "Cl83": "Ge49 2.27, Ge52 2.74", "Cl84": "Ge42 2.26"}, "hirshfeld_charges_e": {"Ge42": 0.09, "Ge49": 0.23, "Cl83": -0.07, "Cl84": -0.08}, "gap_eV": {"r²SCAN+rVV10": 1.06, "HSE06-D3(BJ)": 1.44}, "band_edges_from_the_vacuum_eV": {"r²SCAN+rVV10": {"highest_filled": -6.08, "lowest_empty": -5.01}, "HSE06-D3(BJ)": {"highest_filled": -6.31, "lowest_empty": -4.87}}, "dipole_e_Å": -0.95, "other_bonds_since_the_reactants": "Ge52–Cl83 formed, and Ge52–Br81 parted"}]}, "structures": {"about": "Positions in Å of the reacting groups and the atoms that hold them, with the vacuum along +z. The minima and saddles are r²SCAN+rVV10's. The slab is periodic in its plane, so two bonded atoms may be printed a cell apart.", "the surface before the step": "Ge34 5.59 8.56 12.63; Ge37 8.46 5.62 12.46; Ge41 4.30 4.12 13.95; Ge42 7.15 7.14 13.84; Ge49 5.76 5.66 15.13; Ge50 8.94 8.05 15.22; Ge52 8.73 2.73 15.67; Br73 4.43 6.81 16.59; Br81 7.22 4.71 16.76", "the surface after the step": "Ge34 5.70 8.62 12.48; Ge37 8.42 5.49 12.66; Ge41 4.20 4.05 14.19; Ge42 7.15 7.25 13.88; Ge49 5.29 4.58 16.51; Ge50 9.04 7.94 15.29; Ge52 8.64 2.53 15.72; Br73 4.94 5.84 18.41; Br81 5.76 2.55 17.62; Cl83 7.47 4.99 16.03; Cl84 5.35 7.12 15.25"}, "notes_on_the_results": {"doubts": ["The layer is crowded, with a Br of the reacting atom 3.09 Å from another atom's, and the energies include that strain or its relief.", "By the surface after the step, Ge52–Br81 parted too. The equation doesn't show that, and the energies include it.", "Before the step Br81 bridges the reacting atom and another, which the site's formula doesn't show."]}, "run_times": ["search for the lowest product with the learned potential PET-MAD and D3(BJ), 2 runs (82 to 84 atoms): 134 to 240 s each on 16 vCPUs (Intel Xeon).", "relaxations with the learned potential PET-MAD and D3(BJ) (82 atoms): 198 s on 8 vCPUs (AMD EPYC).", "search for the step's paths with the learned potential PET-MAD and D3(BJ), 2 runs (84 atoms): 1,273 to 4,190 s each on 16 vCPUs (Intel Xeon).", "starts for a second search with the learned potential PET-MAD and D3(BJ), 2 runs (84 atoms): 165 to 194 s each on 8 vCPUs (AMD EPYC).", "searches for saddles and their ends with a learned potential, and not DFT, 2 runs (84 atoms): 40 to 172 s each on one shared H100.", "single points of a molecule or a capped cluster in HSE06-D3(BJ), ωB97M-V, r²SCAN+rVV10, in a triple-zeta basis, in PySCF, 4 runs (32 to 34 atoms): 735 to 1,194 s each on 32 vCPUs (AMD EPYC, Intel Xeon).", "single points of a molecule or a capped cluster in HSE06-D3(BJ), ωB97M-V, r²SCAN+rVV10, in a triple-zeta basis, in PySCF (2 atoms): 11 s on 8 vCPUs (Intel Xeon).", "search for open lines to the bond with the learned potential PET-MAD and D3(BJ) (84 atoms): 455 s on 16 vCPUs (AMD EPYC).", "first guesses at the step's saddles with the learned potential PET-MAD and D3(BJ) (84 atoms): 186 s on 16 vCPUs (Intel Xeon).", "relaxations with a learned potential, and not DFT (84 atoms): 14 s on one shared H100.", "checks of the proposed structures with the learned potential PET-MAD and D3(BJ) (84 atoms): 28 s on 8 vCPUs (Intel Xeon).", "search for an intact product with the learned potential PET-MAD and D3(BJ) (84 atoms): 270 s on 16 vCPUs (Intel Xeon)."]}